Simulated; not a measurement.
{"formula": "CeEuNi2Sn4", "space_group": "Amm2", "property": "plasma frequency and Fermi velocity", "method": {"name": "r²SCAN", "program": "The DFT code and BoltzTraP2 26.3.1", "known_error": "In our tests on 28 metals, its plasma frequencies missed the measured ones by 13% in the median and were mostly too high, most of all in the magnets Fe and FeSn, at 1.7 and 2.6 times the measured."}, "notes": ["BoltzTraP2 interpolated the bands from 13922 irreducible k-points. The sums over the Fermi surface are at 300 K, without spin–orbit coupling, averaged over magnetic domains. The plasma frequency is Drude's, unscreened. All electrons are taken to have one mean free path λ, which isn't calculated. Correlations that make electrons heavier are left out.", "These are the figures of the magnetic order that is given, and can change much with that order.", "Where Ce's 4f states lie at the Fermi level, their correlation can make the real velocity and plasma frequency far lower.", "The remaining notes are on the crystal's structure and ground state.", "r²SCAN leaves the 4f electron of trivalent Ce at the Fermi level, which can make an insulator a metal. A partly filled 4f shell has several states in r²SCAN, and a calculation can end in one that is up to 0.1 eV per atom above the lowest. r²SCAN puts Eu's filled 4f levels too high, which narrows the gap of a compound of divalent Eu or closes it, and its volume can be 5% too small.", "r²SCAN can give a metal moments that are too large, or that the real one lacks, and can choose the wrong order."], "caution": "The crystal's structure or ground state is in some doubt; see the notes after the results.", "structure": {"cell": {"a": 4.508, "b": 4.496, "c": 18.344}, "sites": [["Ce", "2a", 0, 0, 0], ["Eu", "2b", 0.5, 0, 0.2209], ["Ni", "2a", 0, 0, 0.7943], ["Ni", "2b", 0.5, 0, 0.431], ["Sn", "2a", 0, 0, 0.3619], ["Sn", "2a", 0, 0, 0.6592], ["Sn", "2b", 0.5, 0, 0.5653], ["Sn", "2b", 0.5, 0, 0.861]], "relaxed_in": "r²SCAN", "starting_structure": "a calculated one from the Open Quantum Materials Database"}, "values": {"plasma_frequency_eV": 3.01, "rms_fermi_velocity_1e5_m_per_s": 3.67, "resistivity_times_mean_free_path_1e-16_ohm_m2": 21.7, "lowest_plasma_frequency_eV": 2.5, "highest_plasma_frequency_eV": 3.37, "resistivity_times_mean_free_path_along_best_axis_1e-16_ohm_m2": 17.4, "resistivity_times_mean_free_path_along_worst_axis_1e-16_ohm_m2": 29.7}, "ground_state": {"method": "r²SCAN", "program": "dft", "energy_above_hull_meV_per_atom": 1, "magnetic_order": "antiferromagnetic", "kind_of_order_is_decided_in_this_method": false}, "notes_on_the_results": {"notes": ["The plasma frequency is 3.37 eV along a, 3.09 along b and 2.50 along c, with a root mean square of 3.01. On their own k-mesh, these sums have 0.60 states per eV and atom at the Fermi level.", "The resistivity times λ is 17.4 × 10⁻¹⁶ Ω m² along a, 21.4 along b and 29.7 along c, with a harmonic mean of 21.7.", "The remaining notes are on the crystal's structure and ground state.", "The magnetic order is undecided, since the lowest states are too close to rank with confidence."]}, "run_times": {"this_property": ["r²SCAN single point with band energies, 58 runs (16 atoms, 252 k-points, spin-polarised): from 3.2 min (bands at 114 k-points) to 6.5 min (bands at 468 k-points) on 16 vCPUs (AMD EPYC), summing to 4.9 h.", "BoltzTraP2, band interpolation and Boltzmann transport, 4 runs (16 atoms, 26 bands): from 5 s (114 irreducible k-points) to 26 s (2,289 irreducible k-points) on 4 vCPUs (Intel Xeon), summing to 43 s.", "BoltzTraP2, band interpolation and Boltzmann transport, 2 runs (16 atoms, 26 bands): 97 s (6,556 irreducible k-points) and 10 min (13,922 irreducible k-points) on 32 vCPUs (Intel Xeon).", "Together these used 84 vCPU-hours."]}}